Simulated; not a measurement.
{"formula": "LiCaGdSe3", "space_group": "C2/m", "property": "Bader charges", "method": {"name": "r²SCAN, with Bader's analysis of the density", "program": "our DFT code", "known_error": "In our tests on over 100 crystals, our DFT code's and VASP's mean charges of an element differed by 0.01 e in the median, and by about 0.3 e at most, in perchlorates, where our DFT code's match a calculation with all the electrons."}, "notes": ["Sites are numbered by element in the order of the structure's list, and are given only where an element's atoms differ by 0.05 e or more.", "A Bader charge is not an oxidation state: in a salt it's usually smaller, and in an alloy it also counts how the atoms share the space.", "Our own script averages the atoms' charges, and gives any maximum of the density on a bond between two like atoms of a non-metal or metalloid to those atoms.", "The remaining notes are on the crystal's structure and ground state.", "The gap in r²SCAN is typically 20 to 30% too narrow, by our tests.", "r²SCAN can choose the wrong magnetic order, or give one to a crystal that really has none."], "values": {"mean_charges_e": {"Li": 0.89, "Ca": 1.53, "Gd": 1.85, "Se": -1.43}, "charges_of_unlike_sites_e": {"Se1": -1.54, "Se2": -1.51, "Se3": -1.38, "Se4": -1.38}, "mean_basin_volumes_Å3": {"Li": 3.9, "Ca": 14.7, "Gd": 17.1, "Se": 37.1}}, "structure": {"cell": {"a": 17.705, "b": 4.05, "c": 8.465, "beta": 104.19}, "sites": [["Li", "4i", 0.0013, 0, 0.7002], ["Ca", "4i", 0.37, 0, 0.9356], ["Gd", "4i", 0.3338, 0, 0.4061], ["Se", "2a", 0, 0, 0], ["Se", "2d", 0, 0.5, 0.5], ["Se", "4i", 0.1662, 0, 0.3488], ["Se", "4i", 0.177, 0, 0.8335]], "relaxed_in": "r²SCAN", "starting_structure": "a calculated one from the Open Quantum Materials Database"}, "ground_state": {"method": "r²SCAN", "program": "our DFT code", "energy_above_hull_meV_per_atom": 49, "magnetic_order": "antiferromagnetic"}, "run_times": {"this_property": ["Our DFT code, r²SCAN single point with Bader charges (12 atoms, 135 k-points, spin-polarised): 95 s on 16 vCPUs (Intel Xeon)."]}}